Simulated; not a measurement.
{"formula": "RbZnScTe3", "space_group": "Cmcm", "property": "orbital make-up of the electronic states", "method": {"name": "r²SCAN+rVV10, with Löwdin's projections of the states", "program": "our DFT code", "known_error": "In our tests on 61 crystals, our DFT code and VASP agreed within 0.05 eV on a centre and 1 point on a share nine times in ten, but another choice of orbitals often changes a share by 10 to 60% of itself, and typically moves a centre by 0.1 eV, or by 0.3 for an early metal's d and 0.7 for a metal's p."}, "notes": ["Our DFT code projects the states on free atoms' orbitals, made orthogonal by Löwdin's method, and our own script averages over energy, so counts and shares are approximate.", "A shell's centre is the mean energy of the middle 80% of its filled states, over all its element's atoms, and its marks are the means around their 10% and 90% points. Its count includes its share of the bonds, so a formally empty shell has one too.", "In our tests against measurement (in arXiv:1505.05245 and arXiv:2007.11150), r²SCAN put the d states of Zn and Cd 1.6 to 3.2 eV too high.", "Energies are from the valence-band top, and states are counted down to −17 eV. A shell may have gaps between its marks, so its centre is a mean and needn't be a level. Weight in a distant band can pull a mark far out, and the centre too.", "The shares of the highest filled and the lowest empty state are means over any states that are degenerate with them. Those within 0.3 eV can differ, since a flatter band nearby can outweigh that state.", "The rest of the states lies in shells that aren't named, such as most elements' outer s, or in no orbital, as between the atoms. Most metals' empty p shells aren't projected on, so their neighbours' counts and shares take in part of that weight.", "The d shell of Sc is wide enough to take in part of the neighbours' states, so its weight in the filled states can be too high.", "These states are calculated without spin–orbit coupling, which would split Rb 4p and Te 5p.", "The remaining notes are on the crystal's structure and ground state.", "The gap in r²SCAN+rVV10 is typically 20 to 30% too narrow, by our tests.", "With spin–orbit coupling a gap in r²SCAN+rVV10 is usually too narrow, so it needn't be nearer the real one than the gap without."], "structure": {"cell": {"a": 4.248, "b": 15.976, "c": 11.215}, "sites": [["Rb", "4c", 0, 0.25, 0.25], ["Zn", "4c", 0, 0.5383, 0.25], ["Sc", "4a", 0, 0, 0], ["Te", "4c", 0, 0.9361, 0.25], ["Te", "8f", 0, 0.3768, 0.5506]], "relaxed_in": "r²SCAN+rVV10", "starting_structure": "a calculated one, made by putting other elements into a structure from the Materials Project or the Crystallography Open Database and relaxing it with the learned potential PET-OMat"}, "values": {"filled_shells": {"Rb 4p": {"electrons_per_atom": 6.0, "centre_eV": -11.48, "lower_mark_eV": -11.8, "upper_mark_eV": -11.0}, "Zn 3d": {"electrons_per_atom": 10.0, "centre_eV": -7.18, "lower_mark_eV": -7.3, "upper_mark_eV": -7.1}, "Sc 3d": {"electrons_per_atom": 1.7, "centre_eV": -2.3, "lower_mark_eV": null, "upper_mark_eV": -1.2}, "Te 5s": {"electrons_per_atom": 1.8, "centre_eV": -10.86, "lower_mark_eV": -11.7, "upper_mark_eV": -8.6}, "Te 5p": {"electrons_per_atom": 4.9, "centre_eV": -2.24, "lower_mark_eV": -4.2, "upper_mark_eV": -0.9}}, "shares_within_0.3_eV_of_the_valence_band_top_percent": {"Te 5p": 94, "Sc 3d": 3, "Zn 3d": 1, "the rest": 2}, "shares_within_0.3_eV_of_the_conduction_band_bottom_percent": {"Sc 3d": 85, "Te 5p": 6, "the rest": 9}, "shares_of_the_highest_filled_state_percent": {"Te 5p": 97, "Zn 3d": 1, "the rest": 1}, "shares_of_the_lowest_empty_state_percent": {"Sc 3d": 81, "Te 5p": 4, "Te 5s": 1, "the rest": 15}}, "ground_state": {"method": "r²SCAN+rVV10", "program": "our DFT code", "energy_above_hull_meV_per_atom": 0, "magnetic_order": "none"}, "notes_on_the_results": {"notes": ["Part of Sc 3d lies far down, among the s bands, which pull its lower mark down to −7.1 eV, so that isn't given as a value.", "The highest energy at which Rb 4p holds most of the states is −11.21 eV, with no empty range between that and the next filled states."]}, "run_times": {"this_property": ["Our DFT code, r²SCAN+rVV10 single point with density of states (12 atoms, 108 k-points, 980-point k-mesh for the density of states): 75 s on 16 vCPUs (Intel Xeon)."]}}